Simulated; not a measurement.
{"formula": "In", "space_group": "I4/mmm", "property": "barrier to an atom's migration", "of": {"atom": "In", "mechanism": "vacancy", "path": "the easiest"}, "method": {"name": "r²SCAN in a supercell, on paths from nudged elastic bands in the learned potential PET-MAD", "program": "The DFT code, with UPET 0.3.1 and ASE 3.30 for the paths", "known_error": "For vacancies in eight pure metals in our tests, plain r²SCAN missed measured barriers by 0.12 eV on average."}, "notes": ["The barrier is the least energy, above the lowest form of one isolated vacancy, at which the hops that were found join into an endless path. The energy to make the vacancy, its binding to other defects, and zero-point motion are left out.", "The supercell has 64 atoms and repeats every 13.1 Å, with the crystal's lattice held. The vacancy is neutral, since the crystal is a metal.", "The potential's own values, the neighbours at the saddle and the size corrections come from structures that the learned potential PET-MAD relaxed and DFT didn't. The potential was trained on r²SCAN.", "Each energy has its own size correction, for the strain between the defect and its periodic copies, which the potential finds in a cell of 320 atoms.", "Fixed settings of the search for hops, unless a run says otherwise: BFGS relaxes the defect's forms to 0.015 eV/Å or for 150 steps, whichever comes first. A band starts with 5 to 9 images between its ends, and has springs of 1 eV/Å² and the improved tangent. FIRE moves it to 0.3 eV/Å or for 25 steps, and then, with its top image climbing and looser limits for the others, to 0.04 eV/Å or for 80 steps. A band that passes a resting place is split there. A top image that hasn't settled is then moved on its own, by BFGS. A hop is given up if its ends relax to other places, if over 0.12 eV/Å is left on its top image, or if an atom jumps over 2.2 Å between images. In a larger cell BFGS relaxes each form and saddle to 0.01 eV/Å or for 110 steps, with a saddle kept from moving along its band. Any band still running 120 minutes into the search is stopped, and so is any relaxation at 180 minutes.", "Fixed settings of DFT's correction of a hop: it takes up to 10 quasi-Newton steps, which start from the potential's force constants and move no atom over 0.2 Å. They end once the next is predicted to change the energy by under 0.02 eV, or 0.06 after the last that is allowed, and that change is added. A saddle whose first forces reach 0.15 eV/Å (rms) is also tested by a step off it."], "caution": "Some of these results are doubtful; see the notes after them.", "values": {"barrier_eV": 0.18, "path_crosses_the_crystal": "in all three directions", "hops_calculated_in_DFT": [{"between": "two In sites", "length_Å": 3.37, "direction": "along ⟨111⟩", "saddle_above_the_lowest_form_eV": 0.18}, {"between": "two In sites", "length_Å": 3.29, "direction": "along a", "saddle_above_the_lowest_form_eV": 0.19}], "neighbours_of_the_moving_atom": {"at_the_limiting_saddle": "7 In at 3.09 to 3.60 Å", "nearest_other_atom_there": "In at 3.64 Å", "nearest_In_there_had_they_not_moved": "2.85 to 3.80 Å", "nearest_In_when_it_is_on_its_lattice_site": "12 at 3.29 to 3.37 Å"}, "size_correction_in_the_barrier_eV": 0.03, "by_the_learned_potential_alone": {"barrier_eV": 0.2, "energies_along_the_limiting_hop_without_size_correction_eV": [0.0, 0.06, 0.15, 0.18, 0.15, 0.06, 0.0], "limiting_hop_bows_by_Å": 0.0}}, "structure": {"cell": {"a": 3.286, "c": 4.871}, "sites": [["In", "2a", 0, 0, 0]], "relaxed_in": "r²SCAN", "starting_structure": "a measured one from the Crystallography Open Database"}, "ground_state": {"method": "r²SCAN", "program": "dft", "energy_above_hull_meV_per_atom": 0, "magnetic_order": "none"}, "notes_on_the_results": {"notes": ["For the lowest vacancy, the limiting saddle and the other saddle, DFT's energy is that of a structure which the potential relaxed and DFT didn't, since DFT's forces on it were already small.", "On the potential's vacancy and saddle, r²SCAN found forces of 0.02 eV/Å (rms), so small that the energy to be gained by relaxing was only estimated.", "In the supercell the potential has 0.18 eV for the saddle that limits its own easiest path, and on the same structures, with no atom moved, a second potential, PET-OMat, has 0.21 eV.", "The search follows a limited number of forms and hops, and can miss a lower path. Of 4 candidate hops, 2 were followed to a saddle."]}, "run_times": {"this_property": ["The learned potential PET-MAD, relaxations and nudged elastic bands for a vacancy's hops (63 atoms, at least 2 paths, minima and saddles relaxed again with 319 atoms): 98 s on 16 vCPUs (AMD EPYC).", "The learned potential PET-MAD, finite-difference Hessian to precondition DFT's steps, 3 runs (63 atoms): 46 to 54 s each on 4 vCPUs (AMD EPYC), summing to 2.5 min.", "r²SCAN single point, 3 runs (63 atoms, 75 k-points): 2.6 to 8.6 min each on 16 vCPUs, summing to 16 min.", "Together these used 4.8 vCPU-hours."]}}